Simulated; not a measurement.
{"formula": "VCu2Au8", "space_group": "C2/m", "property": "altermagnetism and spin splitting", "method": {"name": "r²SCAN", "program": "dft", "known_error": "Its classing of a given order agreed with a second analysis for all 137 antiferromagnets in our tests, so it is as sure as the calculated order and structure."}, "notes": ["The values leave out spin–orbit coupling.", "The remaining notes are on the crystal's structure and ground state.", "r²SCAN can give a metal moments that are too large, or that the real one lacks, and can choose the wrong order."], "values": {"is_altermagnet": false, "largest_spin_moment_within_a_sphere_μB": 2.28}, "structure": {"cell": {"a": 15.342, "b": 4.741, "c": 4.982, "beta": 95.35}, "sites": [["V", "2a", 0, 0, 0], ["Cu", "4i", 0.368, 0, 0.1739], ["Au", "4i", 0.0922, 0, 0.5504], ["Au", "4i", 0.184, 0, 0.071], ["Au", "4i", 0.2794, 0, 0.6171], ["Au", "4i", 0.4586, 0, 0.741]], "relaxed_in": "r²SCAN", "starting_structure": "a calculated one from the Alexandria database"}, "ground_state": {"method": "r²SCAN", "program": "dft", "energy_above_hull_meV_per_atom": 52, "magnetic_order": "antiferromagnetic"}, "notes_on_the_results": {"notes": ["In the calculated order, spins are parallel out to 4.74 Å, and opposed in all of the V–V pairs at 4.98 Å and in all at 6.88 Å. The real crystal's pattern can be another.", "It isn't an altermagnet, since a translation takes one spin's atoms to the other's, which makes the two spins' bands the same at every k-point. None of the orders that were searched is one."]}}